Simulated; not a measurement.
{"formula": "Cu2ZnGeS4", "space_group": "Pmn2_1", "property": "point defect", "of": {"defect": "Ge vacancy"}, "method": {"name": "HSE06 supercell at one k-point, with the atoms held where r²SCAN left them after a search in PBEsol, and corrected for its size", "program": "VASP 6.6.1, with our DFT code for the band gap and the permittivities, and pydefect 0.10.1 for the correction", "known_error": "This sort of defect wasn't checked systematically, but donors' levels deeper than 0.1 eV were 0.3 eV from measured ones on average, and anion vacancies' 0.5 eV."}, "notes": ["Charges from +2 to −4 were calculated, in a supercell of 64 atoms whose images lie 11.6 Å apart. There, at one mean-value k-point, away from Γ, VASP relaxed 52 defect structures with PBEsol, and then, with r²SCAN, the best at each charge that the defect held. A relaxation stops, often at its first step in the second functional, once it is predicted to gain under 4 meV more in the first or 8 meV in the second, and that gain is counted. One that runs out of steps may have up to 50 meV left. The size correction (after Kumagai and Oba) uses a static permittivity of 9.3 to 10.2 by axis.", "The remaining notes are on the crystal's structure and ground state.", "A real form can lie above another if it is made at high pressure or temperature. DFT can also misrank two forms, as r²SCAN puts rutile above anatase, and hcp Co above bcc.", "r²SCAN puts Cu's and Ag's filled d levels too high, so such a compound's gap is typically 0.6 to 1.1 eV too narrow, and can close."], "caution": "Some of these results are doubtful; see the notes after them.", "structure": {"cell": {"a": 7.414, "b": 6.482, "c": 6.17}, "sites": [["Cu", "4b", 0.2492, 0.17, 0], ["Zn", "2a", 0, 0.3437, 0.4924], ["Ge", "2a", 0, 0.6672, 0.9924], ["S", "2a", 0, 0.341, 0.8723], ["S", "2a", 0, 0.678, 0.3571], ["S", "4b", 0.2441, 0.8379, 0.8686]], "relaxed_in": "r²SCAN", "starting_structure": "a calculated one from the Materials Project"}, "values": {"host_band_gap_eV": 1.77, "stable_charges": null, "transition_levels": [{"charges": "+2/+1", "above_valence_band_eV": null, "below_conduction_band_eV": null}, {"charges": "+1/0", "above_valence_band_eV": null, "below_conduction_band_eV": null}, {"charges": "0/-2", "above_valence_band_eV": null, "below_conduction_band_eV": null}, {"charges": "-2/-3", "above_valence_band_eV": 1.55, "below_conduction_band_eV": 0.22}]}, "ground_state": {"method": "r²SCAN", "program": "our DFT code", "energy_above_hull_meV_per_atom": 6, "magnetic_order": "none"}, "notes_on_the_results": {"notes": ["VASP then ran HSE06 on seven of the defect's structures and on the perfect cell, with the atoms held. Those are the states that were stable in r²SCAN or might become so, and the hybrid hasn't tested any other charge. The valence-band top is the perfect cell's highest level, moved by r²SCAN's step from its k-point to the true top, and the gap of 1.8 eV is HSE06's by our DFT code.", "The study in r²SCAN has these doubts. The closed shell at a charge of 0 came out unstable beside a stable open one, from whose structure it wasn't started. So a lower form or spin of it may have been missed, and its energy and levels aren't settled. That charge may be the lowest in mid-gap, so the energy there isn't settled. With the Fermi level at the conduction-band bottom, Zn on Ge's site and a distant vacancy of Zn together cost 3.2 eV less, so there this vacancy may turn into such a pair. The closed shell at a charge of −4 didn't come out stable, but may be, since in r²SCAN the size correction and the valence-band top's move to HSE06's come to over two thirds of its level's height. The hybrid ran only on its structures, so a level beside a charge of 0 isn't settled here either.", "A hybrid can put a charge's structures and spins in another order than r²SCAN does, and tends to favour bonds between anions. So any other one that r²SCAN had relaxed was to be repeated too, if by r²SCAN's differences of energy it would come within 0.2 eV of being stable in HSE06, or within 0.8 eV where it has more such bonds than r²SCAN's choice. That added four runs, at a charge of +1, 0 and −2, but none of them changes the stable states.", "The level (0/−2) isn't settled, and came out 0.94 eV above the valence-band top and 0.84 eV below the conduction-band bottom. (−2/−3) lies 1.55 eV above the valence-band top and 0.22 eV below the conduction-band bottom.", "At a charge of −3, with one unpaired electron and 39% of the atoms' spin on two S, its 4 nearest S (at first 2.25 Å away) move about 0.05 Å inwards. At a charge of −2, with two unpaired electrons and 45% of the atoms' spin on three S, its 4 nearest S (at first 2.25 Å away) move about 0.05 Å inwards. At a charge of 0, one S atom nearby moves 1.8 Å towards the site, and then has 2 S at 2.15 Å and 1 Cu at 2.33 Å. At a charge of +1, with one unpaired electron and 77% of the atoms' spin on one S and two Cu, one S atom nearby moves 1.9 Å, into the empty site, and then has 2 S at 2.16 Å and 1 Cu at 2.24 Å. At a charge of +2, one S atom nearby moves 2.3 Å, into the empty site, and then has 3 S at 2.10 to 2.28 Å.", "At a charge of −2 or above, the vacancy's holes can bond the anions around it in many ways. So further starting structures brought those anions together, or moved one towards the empty site. The most promising new structures, if any, were also relaxed in r²SCAN, and count where it finds them clearly lower. A still lower one isn't ruled out. That near the conduction-band bottom, and at so high a charge, (−2/−3) may not lie in the gap at all, given the error of the correction for the cell's size.", "Each charge's spin was chosen at a k-point that splits degenerate levels, and in PBEsol unless another came close there, so a higher one may be the true one. At a charge of +1 and +2 it has in effect become S on Ge's site beside a vacancy of S. No barrier to that change was calculated, so a plain vacancy may persist, with other levels. Only the nearest neighbours are listed, so longer bonds may be left out.", "Separate calculations, on this crystal or similar ones, suggest that, at a charge of 0, −1, −2, −3 or −4, the vacancy may have a lower structure than this search found, in which an atom of another element has left its own site for the empty one. So the values that this is estimated to change most aren't given, and others may be off by some tenths of an eV. The other values and notes are for the structures that were found, which may persist behind a barrier that wasn't calculated.", "The remaining notes are on the crystal's structure and ground state.", "The crystal lies 6 meV per atom above another structure of this formula, one from our own calculations in space group I-4."]}, "run_times": {"this_property": ["Our DFT code, r²SCAN single point (16 atoms, 36 k-points): 16 s on 4 vCPUs (AMD EPYC).", "Our DFT code, HSE06 single point with band energies (16 atoms, 54 k-points, bands at 1 k-point): 2.0 min on 16 vCPUs (AMD EPYC).", "Our DFT code, r²SCAN single point with band energies (16 atoms, 64 k-points, bands at 4 k-points): 22 s on 4 vCPUs (AMD EPYC).", "Our DFT code, r²SCAN DFPT Γ-point phonons, permittivity and Born charges with their ground state (16 atoms, 96 k-points, 294-point k-mesh for the density and further k-points of its own for the field's response): 3.4 min on 16 vCPUs (AMD EPYC).", "pydefect, finite-size charge corrections, 58 runs: 2 to 3 s each on 4 vCPUs, summing to 2.4 min.", "Its runs, timed or not, include those on the perfect crystal, and the semilocal search for the defect's structures."]}}